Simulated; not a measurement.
{"material": "amorphous Al₈₀Mg₁₄Zr₆ oxide", "nominal_atomic_percent": {"Al": 32.52, "Mg": 5.69, "O": 59.35, "Zr": 2.44}, "how_its_cells_were_made": "The learned potential PET-MAD-S 1.6 cooled 6 melts of about 98 atoms (starting temperature 3000 to 3300 K) at 66 to 73 K/ps, with its pressure corrected to DFT's, to 45% of their starting temperature, and then to 300 K in a few ps. VASP, in r²SCAN+rVV10 without spin, then relaxed each glass's atoms and volume at 0 K. Springs kept the hot anions from pairing. So fast a quench leaves more disorder than a real glass has, and the composition may really crystallise or unmix.", "cell": "Number 6 of 6. One cell's values scatter about the glass's.", "atoms_in_the_cell": {"Al": 32, "Mg": 6, "O": 58, "Zr": 2}, "structure": {"method": "A learned potential's quench, last relaxed in r²SCAN+rVV10 by our DFT code.", "cubic_cell_side_angstrom": 10.341, "positions_angstrom": {"Al": [[4.66, 8.5, 7.28], [1.54, 7.48, 3.34], [9.54, 5.71, 2.71], [3.55, 5.27, 10.0], [4.35, 8.22, 4.3], [2.04, 2.5, 9.65], [9.71, 1.48, 1.1], [3.27, 3.94, 7.37], [5.95, 8.72, 9.81], [10.24, 10.01, 5.08], [7.58, 9.73, 4.45], [9.9, 5.76, 6.94], [9.92, 8.22, 9.23], [2.63, 8.12, 9.32], [1.81, 7.86, 6.28], [2.64, 9.97, 2.76], [0.47, 2.45, 6.96], [1.38, 1.55, 3.77], [9.52, 2.83, 4.17], [0.39, 0.34, 8.68], [6.69, 6.03, 0.8], [5.67, 3.77, 3.15], [7.13, 3.56, 0.31], [6.48, 2.16, 5.86], [6.61, 6.64, 3.57], [3.12, 1.01, 6.68], [5.51, 0.75, 3.49], [1.36, 4.89, 5.01], [8.31, 0.37, 7.51], [7.12, 0.73, 1.23], [7.7, 4.52, 5.4], [3.43, 3.14, 4.48]], "Mg": [[4.09, 7.51, 1.38], [7.29, 7.77, 6.38], [6.16, 4.57, 8.32], [3.9, 2.38, 1.33], [0.35, 5.98, 10.29], [1.86, 4.32, 2.21]], "O": [[1.63, 1.09, 7.6], [6.27, 0.1, 10.11], [6.84, 10.01, 2.67], [2.3, 6.54, 10.08], [0.06, 4.87, 1.45], [2.54, 1.32, 2.32], [6.19, 8.25, 8.14], [1.73, 3.48, 8.18], [5.87, 2.98, 9.59], [5.03, 7.2, 3.06], [6.83, 7.85, 0.67], [7.43, 5.1, 9.81], [0.7, 9.16, 6.37], [6.34, 0.51, 5.01], [4.89, 5.97, 0.5], [8.13, 2.23, 0.76], [6.5, 4.34, 1.72], [7.92, 2.72, 4.85], [5.7, 1.8, 2.04], [9.29, 4.63, 4.08], [5.25, 7.97, 5.75], [2.81, 1.55, 5.05], [0.05, 4.08, 6.33], [9.7, 7.66, 0.51], [1.51, 3.36, 3.97], [2.99, 4.39, 5.71], [4.22, 10.19, 7.37], [4.18, 4.98, 8.39], [5.21, 2.59, 4.51], [0.6, 1.53, 10.15], [8.84, 10.28, 1.05], [9.16, 9.81, 3.69], [8.43, 9.68, 6.09], [1.17, 9.11, 9.27], [2.66, 7.93, 4.73], [3.89, 3.81, 2.85], [6.42, 5.05, 4.25], [7.87, 6.37, 2.28], [10.1, 6.62, 8.47], [2.45, 8.35, 2.08], [6.79, 1.23, 7.44], [9.12, 9.65, 8.68], [2.67, 3.85, 0.39], [1.27, 10.08, 3.84], [9.56, 1.57, 7.83], [10.13, 7.38, 3.1], [7.42, 7.96, 4.33], [8.25, 5.98, 6.36], [0.09, 1.59, 5.26], [0.93, 6.36, 6.0], [6.63, 3.8, 6.65], [3.03, 7.8, 7.59], [4.17, 8.62, 10.02], [4.24, 9.84, 3.53], [3.48, 1.52, 9.88], [4.14, 2.39, 7.25], [1.75, 5.77, 3.49], [10.15, 2.0, 2.72]], "Zr": [[5.18, 1.3, 8.79], [8.65, 8.52, 2.06]]}}, "density": {"method": "The volume that VASP's r²SCAN+rVV10 gave after the learned potential's quench.", "known_error": "It was 4% from the measured density (root mean square) in 45 oxide glasses and dense films.", "g_per_cm3": 3.18}, "thermal_conductivity": {"method": "Calculated by the harmonic theory of Allen and Feldman, in r²SCAN+rVV10 without spin, by our plane-wave PAW DFT code. That relaxed the cell's atoms again at its volume, to 0.003 eV/Å, and found its force constants by perturbation theory, at 500 eV and Γ. They were interpolated to 4×4×4 wavevectors, with the long-ranged forces of the Born charges. A mode's diffusivity sums its couplings to the others by the heat flux, and we gave that sum's delta function a Gaussian's standard deviation of 1.5 meV, which is four spacings of the lower half of the modes. The modes have Bose–Einstein statistics, and the structure is frozen at every temperature. Anharmonicity, the long free paths of sound waves, any electrons' heat and a film's interfaces are left out.", "known_error": "It usually reads low, and it failed its check on films. For about 55 bulk oxide glasses at room temperature, it gave a median 0.8 of the measured value, and 0.65 to 1.1 for eight in ten. About a quarter of those were measured as diffusivities, which we multiplied by our own heat capacities. For 19 oxide and nitride films the median was 0.8 too, but that range was 0.5 to 1.6, and it predicted the changes between one laboratory's films no better than assuming none. In–Zn and In–Ga–Zn oxides read 0.45 to 0.75, and no oxide of Hf or Zr could be checked. Other temperatures are nearly unchecked, and the cold values can be much lower still, as Si₃N₄'s was at 100 K.", "at_300_k_w_per_m_k": 1.38, "along_x_y_and_z_at_300_k_w_per_m_k": [1.33, 1.38, 1.42], "by_temperature_w_per_m_k": {"100 K": 0.539, "150 K": 0.847, "200 K": 1.08, "250 K": 1.25, "300 K": 1.38, "400 K": 1.54, "500 K": 1.63, "600 K": 1.69}}, "dielectric_response": {"method": "Perturbation theory in r²SCAN+rVV10 by our DFT code, on a shifted 2×2×2 mesh, with the ions' part from the harmonic modes at Γ. One soft mode can dominate that part in a cell.", "known_error": "These weren't themselves checked against measurements. In 356 oxide cells both constants were a median 2% above those of a method in VASP, whose static constant erred by about 25% against measured oxides. That one was 1.6 to 1.8 times too high for five of nine films with much La or Zr, and only 0.4 to 0.6 of the four highest measured constants, those of Nb₂O₅, SrTa₂O₆, LaLuO₃ and a bismuth borate.", "electronic_dielectric_constant": 2.86, "static_dielectric_constant": 8.77, "mean_born_charges_e": {"Al": 2.71, "Mg": 2.03, "O": -1.87, "Zr": 4.67}}, "run_times": ["r²SCAN+rVV10 relaxation, perturbation theory with a field and Allen–Feldman sums in our DFT code (98 atoms): 398 s on 16 vCPUs (AMD EPYC)."]}